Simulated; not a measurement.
{"formula": "Ba3SrNb2O9", "space_group": "P-3m1", "property": "infrared spectrum", "method": {"name": "r²SCAN, from the harmonic vibrations at Γ and the Born charges", "program": "dft", "known_error": "In our tests of r²SCAN on 200 measured infrared and Raman lines of 41 crystals, half of the frequencies were within 1.6% and nine in ten within 7%, soft ones worst, but no intensity was compared with a measurement."}, "notes": ["By symmetry, the optical modes are 4A1g + 5Eg, seen in Raman spectra alone; 7A2u + 9Eu, seen in infrared spectra alone; and 2A1u + A2g, seen in neither.", "The lines are at their harmonic, transverse frequencies, and a negative one is imaginary. Stability away from Γ wasn't calculated. Intensities are areas, averaged over directions and for a mole of the formula as it's written. A relative one has the largest as 100, and is null where symmetry forbids the line. Brackets give the direction of the field that is absorbed. Only the main shares of the kinetic energy are given. A line with no motion named may still stretch bonds.", "The remaining notes are on the crystal's structure and ground state.", "A real form can lie above another if it is made at high pressure or temperature. DFT can also misrank two forms, as r²SCAN puts rutile above anatase, and hcp Co above bcc.", "In a wide-gap oxide of Ti, V, Nb, Ta, Mo or W, the gap in r²SCAN is typically 0 to 15% below the measured edge of absorption, by our tests."], "caution": "Some of these results are doubtful; see the notes after them.", "structure": {"cell": {"a": 5.958, "c": 7.643}, "sites": [["Ba", "1a", 0, 0, 0], ["Ba", "2d", "1/3", "2/3", 0.2972], ["Sr", "1b", 0, 0, 0.5], ["Nb", "2d", "1/3", "2/3", 0.8322], ["O", "3e", 0.5, 0, 0], ["O", "6i", 0.1771, 0.8229, 0.7023]], "relaxed_in": "r²SCAN", "starting_structure": "a calculated one from the Materials Project"}, "values": {"infrared_active_lines": 16, "strongest_line_cm-1": null, "as_calculated_for_the_unstable_structure": {"strongest_line_cm-1": 628, "its_intensity_km_per_mol": 4106, "total_intensity_km_per_mol": 17529, "highest_polar_longitudinal_frequency_cm-1": 827, "lines": [{"frequency_cm-1": -88, "symmetry": "A1u", "relative_intensity": null, "raman_active": false, "kinetic_energy": "O 100%"}, {"frequency_cm-1": -64, "symmetry": "Eu (⊥ c)", "relative_intensity": 88, "raman_active": false, "kinetic_energy": "O 87%"}, {"frequency_cm-1": 43, "symmetry": "A2g", "relative_intensity": null, "raman_active": false, "kinetic_energy": "O 100%"}, {"frequency_cm-1": 71, "symmetry": "Eg", "relative_intensity": null, "raman_active": true, "kinetic_energy": "Ba 86%"}, {"frequency_cm-1": 76, "symmetry": "A1g", "relative_intensity": null, "raman_active": true, "kinetic_energy": "Ba 96%"}, {"frequency_cm-1": 89, "symmetry": "A2u (∥ c)", "relative_intensity": 4, "raman_active": false, "kinetic_energy": "Ba 92%"}, {"frequency_cm-1": 91, "symmetry": "Eu (⊥ c)", "relative_intensity": 37, "raman_active": false, "kinetic_energy": "Ba 67%, O 32%"}, {"frequency_cm-1": 95, "symmetry": "Eg", "relative_intensity": null, "raman_active": true, "kinetic_energy": "O 76%"}, {"frequency_cm-1": 103, "symmetry": "Eu (⊥ c)", "relative_intensity": 18, "raman_active": false, "kinetic_energy": "O 52%, Ba 45%"}, {"frequency_cm-1": 110, "symmetry": "A2u (∥ c)", "relative_intensity": 5, "raman_active": false, "kinetic_energy": "Ba 54%, Nb 25%, O 17%"}, {"frequency_cm-1": 124, "symmetry": "Eu (⊥ c)", "relative_intensity": 22, "raman_active": false, "kinetic_energy": "O 31%, Sr 26%, Ba 23%"}, {"frequency_cm-1": 196, "symmetry": "Eu (⊥ c)", "relative_intensity": 4, "raman_active": false, "kinetic_energy": "O 60%, Sr 37%"}, {"frequency_cm-1": 208, "symmetry": "A2u (∥ c)", "relative_intensity": 23, "raman_active": false, "kinetic_energy": "Sr 75%, O 24%"}, {"frequency_cm-1": 220, "symmetry": "Eu (⊥ c)", "relative_intensity": 25, "raman_active": false, "kinetic_energy": "Nb 42%, O 32%, Sr 23%"}, {"frequency_cm-1": 223, "symmetry": "A1u", "relative_intensity": null, "raman_active": false, "kinetic_energy": "O 100%"}, {"frequency_cm-1": 237, "symmetry": "A1g", "relative_intensity": null, "raman_active": true, "kinetic_energy": "Nb 75%, O 24%"}, {"frequency_cm-1": 265, "symmetry": "Eg", "relative_intensity": null, "raman_active": true, "kinetic_energy": "O 57%, Nb 43%"}, {"frequency_cm-1": 292, "symmetry": "A2u (∥ c)", "relative_intensity": 27, "raman_active": false, "kinetic_energy": "O 49%, Nb 42%"}, {"frequency_cm-1": 327, "symmetry": "Eg", "relative_intensity": null, "raman_active": true, "kinetic_energy": "O 68%, Nb 29%"}, {"frequency_cm-1": 380, "symmetry": "Eu (⊥ c)", "relative_intensity": 0, "raman_active": false, "kinetic_energy": "O 99%"}, {"frequency_cm-1": 384, "symmetry": "A1g", "relative_intensity": null, "raman_active": true, "kinetic_energy": "O 81%, Nb 17%"}, {"frequency_cm-1": 402, "symmetry": "A2u (∥ c)", "relative_intensity": 0, "raman_active": false, "kinetic_energy": "O 96%"}, {"frequency_cm-1": 465, "symmetry": "Eu (⊥ c)", "relative_intensity": 16, "raman_active": false, "kinetic_energy": "O 98%", "motion": "stretches Nb–O"}, {"frequency_cm-1": 529, "symmetry": "A2u (∥ c)", "relative_intensity": 49, "raman_active": false, "kinetic_energy": "O 93%", "motion": "stretches Nb–O"}, {"frequency_cm-1": 628, "symmetry": "Eu (⊥ c)", "relative_intensity": 100, "raman_active": false, "kinetic_energy": "O 92%", "motion": "stretches Nb–O"}, {"frequency_cm-1": 639, "symmetry": "Eg", "relative_intensity": null, "raman_active": true, "kinetic_energy": "O 91%", "motion": "stretches Nb–O"}, {"frequency_cm-1": 803, "symmetry": "A2u (∥ c)", "relative_intensity": 9, "raman_active": false, "kinetic_energy": "O 99%", "motion": "stretches Nb–O"}, {"frequency_cm-1": 830, "symmetry": "A1g", "relative_intensity": null, "raman_active": true, "kinetic_energy": "O 94%", "motion": "stretches Nb–O"}]}}, "ground_state": {"method": "r²SCAN", "program": "dft", "energy_above_hull_meV_per_atom": 8, "magnetic_order": "none"}, "notes_on_the_results": {"notes": ["The second strongest line, at 64i cm⁻¹, is 88% as strong as the strongest, so a small error could make them change places. No line or strength counts as a value, since the structure is unstable.", "The Born charges, as means over directions and each element's atoms, are 2.70 for Ba, 3.17 for Sr, 6.36 for Nb and −2.67 for O.", "An imaginary frequency means that in r²SCAN the crystal would distort along that vibration. Moving the atoms along the vibration at 88i cm⁻¹ would lower the space group to P321.", "The remaining notes are on the crystal's structure and ground state.", "The crystal lies 8 meV per atom above another structure of this formula, a measured one (COD 2020161) in space group P6_3/m."]}, "run_times": {"this_property": ["r²SCAN DFPT Γ-point phonons, permittivity and Born charges with their ground state (15 atoms, 36 k-points, 36-point k-mesh for the density and further k-points of its own for the field's response): 26 s on 16 vCPUs (AMD EPYC)."]}}